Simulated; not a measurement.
{"series": "Core levels after adsorption of compounds of W on amorphous SiO₂ with 4.1 OH per nm²", "what_changes": "the ligands", "about": "These values are gathered from the members' own records, and the series may have further members that aren't given here. A pair of members is compared in the methods that have both. The methods disagree on it if two put it in opposite orders, each by more than any stated margin, and it's otherwise too close to tell if one is within that margin. Signs are counted likewise. A percentage is null where the mean size is within the margin. Agreement between methods doesn't show that they're right.", "quantities": [{"quantity": "W 4f7/2 binding energy from the clean face's vacuum level, in eV", "methods_and_checks": ["Plane-wave PAW DFT in VASP 6.6.1, as the difference of total energies with and without a core hole, corrected on a surface for the hole's periodic images. Each functional takes the same structure, which r²SCAN+rVV10 in our DFT code relaxed, mostly from a learned potential's proposal. Each element's binding energies are tied to one measured line, so the functionals' agreement on their size shows little, and it's their changes between members that test them. The runs have a frozen core, and on our test molecules r²SCAN's 2p shifts of Al, Si, P and S were on average 6 to 7% larger than all-electron PySCF's, by up to 0.6 eV, and some metals' were off by as large a share or more. A small shift whose initial- and final-state parts nearly cancel can be off by a larger one. A member with unlike atoms of an element gives the sort that its note names. Unless the quantity names an element, that atom can be of another element from one member to the next, as the one that binds comes first. Outside metals each face has its own zero, its vacuum level, so a change of binding energy between faces includes that of their potentials, and spectra wouldn't show it as it stands. Members can differ in their site and coverage, and their own records have the known errors."], "members": [{"member": "WCl6", "note": "4f7/2 of W in WCl6 (which has no bond to the surface), bonded to 6 Cl; its own record has a doubt; its sort is unchecked against measurements. Its energy was slow to settle, probably as electrons drifted into a level that the hole pulls down, so every functional's value may include some or all of that transfer.", "HSE06": 43.03, "PBEsol": 41.99}, {"member": "W(CO)6", "note": "4f7/2 of W in W(CO)6 (which has no bond to the surface), bonded to 6 C; its sort is unchecked against measurements", "r²SCAN": 37.57, "HSE06": 37.29, "PBEsol": 37.48}]}]}